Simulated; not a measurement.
{"formula": "MnIn2F8", "space_group": "C2/m", "property": "magnetic ground state among collinear orders", "method": {"name": "r²SCAN+U (U = 1.7 eV on Mn)", "program": "dft", "known_error": "On oxides and halides with a U in our tests, it told rightly whether a magnet has a net moment or is an antiferromagnet in 158 of 184, missed measured ordered moments by 0.3 μB on average, and gave an order to 10 of 11 that really have none. Its competing phases and elements may have used one too. Put on one zero, their energies agreed within 0.13 meV per atom in nine of ten, but about one magnetic run in fifty ended in another state."}, "notes": ["The moments are spins alone, and a site's is that within a sphere whose radius is about 0.4 of its atom's shortest bond.", "In our tests on five chlorides and bromides, the gap in r²SCAN with a U was up to 1.5 eV too narrow. We have tested no fluoride, whose gap may be several eV too narrow."], "caution": "Some of these results are doubtful; see the notes after them.", "structure": {"cell": {"a": 8.867, "b": 6.678, "c": 5.153, "beta": 104.16}, "sites": [["Mn", "2a", 0, 0, 0], ["In", "4i", 0.3201, 0, 0.5631], ["F", "4i", 0.1661, 0, 0.7964], ["F", "4i", 0.4361, 0, 0.252], ["F", "8j", 0.1455, 0.1939, 0.2988]], "relaxed_in": "r²SCAN+U (U = 1.7 eV on Mn)", "starting_structure": "a calculated one from the Alexandria database"}, "values": {"magnetic_order": "antiferromagnetic", "kind_of_order_is_decided_in_this_method": true, "net_moment_μB_per_formula_unit": 0.0, "site_moments_μB": {"Mn": [4.15, -4.15]}, "list_of_orders": [{"order": "the ground state's order (spins opposed in all of the Mn–Mn pairs at 5.15 Å and all at 5.55 Å)", "energy_meV_per_magnetic_atom": -2.3}, {"order": "spins opposed in none of the Mn–Mn pairs at 5.15 Å and all at 5.55 Å", "energy_meV_per_magnetic_atom": -2.3}, {"order": "spins opposed in all of the Mn–Mn pairs at 5.15 Å and half at 5.55 Å", "energy_meV_per_magnetic_atom": -1.7}, {"order": "spins opposed in none of the Mn–Mn pairs at 5.15 Å and half at 5.55 Å", "energy_meV_per_magnetic_atom": -1.2}, {"order": "parallel spins", "energy_meV_per_magnetic_atom": 0}]}, "ground_state": {"method": "r²SCAN+U", "program": "dft", "energy_above_hull_meV_per_atom": 21}, "notes_on_the_results": {"notes": ["By their coarse meshes of k-points, the list's energies can be several meV off.", "Spins are opposed in all of the Mn–Mn pairs at 5.15 Å and in all at 5.55 Å.", "This is the lowest state found from six collinear starts. The list's distances and energies, per Mn, are from rougher runs with fewer k-points, on the structure relaxed from parallel spins. With the full k-points, and relaxed only where that promised a gain, this state lies 2.3 meV per Mn below parallel spins. Relaxing this order promised next to no gain, so its structure is the one to which the parallel start relaxed. The list leaves out further states, from −1.0 up."]}}